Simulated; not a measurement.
{"material": "I4/m Ti₄O₅(001) on R-3m PtCoO₂(01-12)", "family": "joints between two conductors", "design": {"substrate": "PtCoO2", "film": "Ti4O5", "fit": 1}, "method": "One abrupt interface between two stoichiometric slabs in vacuum, at 0 K, with the film strained to the substrate. Indices are on the axes of each space group's standard setting. Each crystal was relaxed beforehand in r²SCAN+rVV10 in VASP. The learned potential PET-MAD ranked its faces and endings, and with D3 chose the arrangement, and but for magnetic metals and some other magnets set the film's thinning and inner displacements and each slab's far face, which DFT holds as they are. r²SCAN+rVV10 in our DFT code (PAW, 480 eV, dipole correction) relaxed up to 6 Å on each side of the interface, and the same atoms of each slab alone, for up to three pairs of endings. The values are those of the pair with the highest work of separation less the cost of its two cuts, which is the potential's less what the bare slabs gain in DFT.", "check_against_measurements": {"summary": "The works were compared with published values for 30 pairs. The 6 pairs of solid elements, whose values rest on estimated surface energies, were 0.27 J/m² off (root mean square), but the 24 of a metal on a carbide, nitride or boride, mostly measured as liquid drops and then raised by 28% (the median by which the solid metals' calculated surface energies exceed their liquids' measured surface tensions), were 1.3 J/m² too high on average, and their differences hardly beat predicting none (1.15 against 1.26 J/m²). The work functions of 41 faces, nearly all of elements, were 0.31 eV off, and 0.11 eV too low on average. Works between other compounds, and the distance, are unchecked. About a fifth of the library was added after this comparison: most of its magnets, ordered alloys and semimetals, every crystal of over 24 atoms, and those with Pr, Nd or a noble gas.", "properties": {"work of separation": {"bar": "missed, with an error in a change of 1.18 J/m², against a bar of 0.45 and 1.44 for predicting no change", "least_change_taken_as_resolved": "1.45 J/m²"}, "contact potential": {"bar": "missed, with an error in a change of 0.41 eV, against a bar of 0.30 and 0.82 for predicting no change", "least_change_taken_as_resolved": "0.45 eV"}}}, "warnings": ["Nothing tests how far the two crystals would react in time, or whether this interface could be grown. Other faces, endings or oxygen contents can give very different values."], "substrate": {"formula": "PtCoO2", "space_group": "R-3m", "lattice_lengths_A": [2.815, 2.815, 17.819], "face": "(01-12)", "cells_in_the_ending": 1, "outer_planes_before_relaxing": "O, PtCo at 0.5 Å, O at 1.1 Å, O at 2.4 Å", "on_the_relaxed_bare_face": "each element's outermost atom lies at a depth of 0.0 Å for O, 0.5 Å for Co and 0.6 Å for Pt", "bare_work_function_eV": 5.02}, "film": {"formula": "Ti4O5", "space_group": "I4/m", "lattice_lengths_A": [6.59, 6.59, 4.143], "face": "(001)", "cells_in_the_ending": 1, "outer_planes_before_relaxing": "Ti₄O₅, Ti₄O₅ at 2.1 Å", "on_the_relaxed_bare_face": "each element's outermost atom lies at a depth of 0.0 Å for O and 0.3 Å for Ti", "note": "The lattice lengths are the unstrained crystal's, and the bare levels the strained film's.", "bare_work_function_eV": 2.15}, "fit": "2 cells of Ti₄O₅(001) on 5 of PtCoO₂(01-12), with [100] along [20-2-1], in 86.7 Å² and 208 atoms; the film is strained by +4.5% and −4.5% in the plane and −0.1% along its normal", "values": {"work_of_separation_J_per_m2": 2.95, "shortest_distance_across_A": 1.95, "contact_potential_eV": -2.87}, "standard_errors": {}, "definitions": {"work_of_separation_J_per_m2": "The energy to part the interface into two relaxed slabs, with the film still strained.", "shortest_distance_across_A": "The shortest distance between an atom of the substrate and one of the film.", "contact_potential_eV": "The film's work function less the substrate's, on the bare faces that join."}, "search": ["the learned potential PET-MAD, with D3's dispersion, relaxed 32 placings, and has a work of separation of 2.88 J/m² for this one", "PtCoO₂ ends, before relaxing and in one cell of its face, in O, PtCo at 0.5 Å, O at 1.1 Å, O at 2.4 Å", "Ti₄O₅ ends, before relaxing and in one cell of its face, in Ti₄O₅, Ti₄O₅ at 2.1 Å"], "other_endings": [], "bonding": "shortest distance across 1.95 Å (Ti–O, the film's atom first); contacts within 1.17 times their covalent radii and 0.7 Å of both atoms' shortest: Ti–O 5.8 per nm² at 1.95–2.18 Å, Ti–Pt 4.6 per nm² at 2.34–2.43 Å, Ti–Co 9.2 per nm² at 2.47–2.61 Å", "structure": {"cell_A": [[2.815, 6.158, 0.0], [-11.261, 6.158, 0.0], [0.0, 0.0, 36.0]], "symbols": "O Co Pt O O Co Pt O O Co Pt O O Co Pt O O Co Pt O O Co Pt O O Co Pt O O Co Pt O O Co Pt O O Co Pt O O Co Pt O O Co Pt O O Co Pt O O Co Pt O O Co Pt O O Co Pt O O Co Pt O O Co Pt O O Co Pt O O Co Pt O O Co Pt O O Co Pt O O Co Pt O O Co Pt O O Co Pt O Ti Ti Ti Ti O O O O O Ti Ti Ti Ti O O O O O Ti Ti Ti Ti O O O O O Ti Ti Ti Ti O O O O O Ti Ti Ti Ti O O O O O Ti Ti Ti Ti O O O O O Ti Ti Ti Ti O O O O O Ti Ti Ti Ti O O O O O Ti Ti Ti Ti O O O O O Ti Ti Ti Ti O O O O O Ti Ti Ti Ti O O O O O Ti Ti Ti Ti O O O O O", "substrate_atoms": 100, "positions_from_the_learned_potential_A": [[-7.04, 8.57, 6.57], [-8.44, 9.65, 7.09], [-7.04, 6.69, 7.13], [-7.04, 10.88, 7.54], [-8.45, 9.25, 8.89], [-7.04, 10.4, 9.39], [-8.45, 7.31, 9.43], [-8.45, 11.53, 9.93], [-7.04, 9.89, 11.22], [-8.45, 11.03, 11.74], [-7.04, 7.95, 11.74], [-9.85, 6.02, 12.27], [-8.44, 10.54, 13.57], [-9.85, 5.53, 14.1], [-8.44, 8.6, 14.05], [-8.44, 6.68, 14.6], [-7.03, 11.21, 15.98], [-8.46, 6.24, 16.48], [-7.03, 9.29, 16.45], [-7.04, 7.34, 16.98], [-4.22, 8.57, 6.57], [-5.63, 9.65, 7.09], [-4.22, 6.69, 7.13], [-7.04, 4.72, 7.54], [-5.63, 9.25, 8.89], [-7.04, 4.24, 9.39], [-5.63, 7.31, 9.43], [-8.45, 5.38, 9.93], [-4.22, 9.89, 11.22], [-8.45, 4.87, 11.74], [-4.22, 7.95, 11.74], [-7.04, 6.02, 12.27], [-5.63, 10.54, 13.57], [-7.04, 5.53, 14.1], [-5.64, 8.6, 14.05], [-5.63, 6.68, 14.57], [-7.03, 5.05, 15.97], [-5.63, 6.22, 16.49], [-4.2, 9.29, 16.45], [-4.21, 7.33, 16.96], [-4.22, 2.41, 6.57], [-5.63, 3.49, 7.09], [-1.41, 6.69, 7.13], [-4.22, 4.72, 7.54], [-5.63, 3.09, 8.89], [-4.22, 4.24, 9.39], [-2.82, 7.31, 9.43], [-5.63, 5.38, 9.93], [-4.22, 3.73, 11.22], [-5.63, 4.87, 11.74], [-1.41, 7.95, 11.74], [-4.22, 6.02, 12.27], [-5.64, 4.38, 13.57], [-4.22, 5.53, 14.1], [-2.83, 8.6, 14.04], [-2.82, 6.68, 14.56], [-4.22, 5.05, 15.97], [-2.8, 6.21, 16.49], [-4.22, 3.12, 16.41], [-1.39, 7.34, 16.97], [-9.85, 8.57, 6.57], [0.0, 3.49, 7.09], [-9.85, 6.69, 7.13], [1.41, 4.72, 7.54], [0.0, 3.09, 8.89], [1.41, 4.24, 9.39], [-0.0, 1.15, 9.43], [0.0, 5.38, 9.93], [1.41, 3.73, 11.22], [-0.0, 4.87, 11.74], [-9.85, 7.95, 11.74], [1.41, 6.02, 12.26], [0.0, 4.38, 13.57], [1.41, 5.53, 14.09], [-0.0, 2.44, 14.04], [0.0, 0.53, 14.58], [1.41, 5.04, 15.94], [0.01, 0.06, 16.48], [1.41, 3.08, 16.36], [-9.86, 7.33, 16.99], [-1.41, 2.41, 6.57], [-2.81, 3.49, 7.09], [1.41, 6.69, 7.13], [-1.41, 4.72, 7.54], [-2.81, 3.09, 8.89], [-1.41, 4.24, 9.39], [-0.0, 7.31, 9.43], [-2.81, 5.38, 9.93], [-1.41, 3.73, 11.22], [-2.82, 4.87, 11.74], [-1.41, 1.79, 11.74], [-1.41, 6.02, 12.27], [-2.81, 4.38, 13.57], [-1.41, 5.53, 14.09], [-2.81, 2.44, 14.04], [0.0, 6.68, 14.56], [-1.4, 5.04, 15.97], [0.01, 6.21, 16.48], [-1.43, 3.12, 16.45], [-1.41, 1.16, 16.98], [-8.37, 7.86, 29.19], [-8.47, 11.12, 29.19], [0.07, 1.92, 29.15], [-8.47, 4.74, 29.15], [-9.83, 6.42, 29.43], [-7.13, 9.51, 29.39], [-9.72, 9.49, 29.38], [-7.08, 6.33, 29.4], [1.51, 6.5, 29.41], [1.33, 6.39, 27.31], [-6.91, 6.45, 27.31], [-6.87, 9.55, 27.31], [1.28, 3.3, 27.3], [0.03, 4.88, 27.27], [0.01, 1.68, 27.19], [-8.4, 5.0, 27.18], [-8.46, 10.98, 27.25], [-8.38, 8.02, 27.25], [-8.51, 7.91, 25.18], [-8.33, 11.11, 25.18], [0.18, 1.85, 25.17], [-8.57, 4.85, 25.16], [-9.83, 6.43, 25.17], [-7.06, 9.42, 25.21], [1.48, 3.44, 25.2], [-7.06, 6.35, 25.19], [1.48, 6.51, 25.19], [1.32, 6.38, 23.1], [-6.91, 6.49, 23.1], [-6.86, 9.58, 23.13], [1.27, 3.3, 23.13], [0.02, 4.9, 23.12], [-0.01, 1.68, 23.18], [-8.39, 5.03, 23.14], [-8.49, 10.97, 23.13], [-8.37, 8.06, 23.16], [-8.49, 7.9, 21.14], [-8.36, 11.12, 21.08], [0.11, 1.89, 21.18], [-8.55, 4.88, 21.11], [-9.85, 6.46, 21.08], [-7.07, 9.48, 21.06], [1.49, 3.38, 21.07], [-7.07, 6.38, 21.01], [1.49, 6.5, 21.01], [1.45, 6.39, 18.69], [-7.02, 6.53, 18.75], [-6.9, 9.54, 18.9], [1.36, 3.23, 18.73], [-0.01, 4.79, 18.89], [-0.1, 1.99, 19.19], [-8.31, 4.82, 19.05], [-8.54, 10.88, 19.08], [-8.36, 8.13, 19.18], [-2.74, 4.78, 29.19], [-2.84, 8.04, 29.19], [-5.56, 5.0, 29.15], [-2.84, 1.67, 29.15], [-4.2, 3.34, 29.43], [-1.5, 6.43, 29.39], [-4.09, 6.41, 29.38], [-1.45, 3.25, 29.4], [-4.12, 9.58, 29.41], [-4.3, 9.47, 27.31], [-1.28, 3.37, 27.31], [-1.24, 6.47, 27.31], [-4.35, 6.38, 27.3], [-5.61, 7.96, 27.27], [-5.62, 4.76, 27.19], [-2.77, 1.92, 27.18], [-2.83, 7.9, 27.25], [-2.75, 4.94, 27.25], [-2.88, 4.84, 25.18], [-2.7, 8.03, 25.18], [-5.45, 4.93, 25.17], [-2.94, 1.77, 25.16], [-4.2, 3.35, 25.17], [-1.43, 6.35, 25.21], [-4.15, 6.52, 25.2], [-1.43, 3.27, 25.19], [-4.15, 9.59, 25.19], [-4.31, 9.46, 23.12], [-1.27, 3.41, 23.12], [-1.23, 6.49, 23.13], [-4.35, 6.37, 23.12], [-5.61, 7.97, 23.11], [-5.65, 4.77, 23.18], [-2.76, 1.94, 23.18], [-2.85, 7.89, 23.16], [-2.73, 4.98, 23.16], [-2.87, 4.84, 21.13], [-2.73, 8.04, 21.14], [-5.5, 4.96, 21.17], [-2.9, 1.74, 21.17], [-4.2, 3.36, 21.13], [-1.45, 6.4, 21.04], [-4.14, 6.48, 21.02], [-1.47, 3.3, 21.06], [-4.14, 9.61, 21.05], [-4.06, 9.49, 18.87], [-1.53, 3.42, 18.86], [-1.33, 6.48, 18.68], [-4.28, 6.48, 18.71], [-5.57, 8.05, 19.09], [-5.65, 4.99, 19.14], [-2.74, 1.72, 19.18], [-2.82, 7.9, 19.17], [-2.74, 5.0, 19.14]], "relaxed_positions_A": [[-7.04, 8.57, 6.57], [-8.44, 9.65, 7.09], [-7.04, 6.69, 7.13], [-7.04, 10.88, 7.54], [-8.45, 9.25, 8.89], [-7.04, 10.4, 9.39], [-8.45, 7.31, 9.43], [-8.45, 11.53, 9.93], [-7.04, 9.89, 11.22], [-8.45, 11.03, 11.74], [-7.04, 7.95, 11.74], [-9.85, 6.02, 12.27], [-8.44, 10.54, 13.56], [-9.85, 5.54, 14.12], [-8.43, 8.59, 14.03], [-8.45, 6.69, 14.58], [-7.03, 11.23, 16.02], [-8.43, 6.22, 16.58], [-7.03, 9.29, 16.48], [-7.03, 7.32, 17.01], [-4.22, 8.57, 6.57], [-5.63, 9.65, 7.09], [-4.22, 6.69, 7.13], [-7.04, 4.72, 7.54], [-5.63, 9.25, 8.89], [-7.04, 4.24, 9.39], [-5.63, 7.31, 9.43], [-8.45, 5.38, 9.93], [-4.22, 9.89, 11.22], [-8.45, 4.87, 11.74], [-4.22, 7.95, 11.74], [-7.04, 6.02, 12.27], [-5.63, 10.54, 13.57], [-7.04, 5.53, 14.11], [-5.64, 8.6, 14.06], [-5.63, 6.68, 14.58], [-7.04, 5.05, 15.97], [-5.63, 6.2, 16.52], [-4.2, 9.26, 16.46], [-4.2, 7.29, 17.0], [-4.22, 2.41, 6.57], [-5.63, 3.49, 7.09], [-1.41, 6.69, 7.13], [-4.22, 4.72, 7.54], [-5.63, 3.09, 8.89], [-4.22, 4.24, 9.39], [-2.82, 7.31, 9.43], [-5.63, 5.38, 9.93], [-4.22, 3.73, 11.22], [-5.63, 4.87, 11.74], [-1.41, 7.95, 11.74], [-4.22, 6.02, 12.27], [-5.64, 4.37, 13.57], [-4.23, 5.52, 14.1], [-2.83, 8.59, 14.05], [-2.82, 6.67, 14.57], [-4.22, 5.02, 15.96], [-2.81, 6.18, 16.52], [-4.23, 3.08, 16.42], [-1.4, 7.31, 17.0], [-9.85, 8.57, 6.57], [0.0, 3.49, 7.09], [-9.85, 6.69, 7.13], [1.41, 4.72, 7.54], [0.0, 3.09, 8.89], [1.41, 4.24, 9.39], [-0.0, 1.15, 9.43], [0.0, 5.38, 9.93], [1.41, 3.73, 11.22], [0.0, 4.87, 11.74], [-9.85, 7.95, 11.74], [1.41, 6.02, 12.25], [0.0, 4.38, 13.56], [1.42, 5.55, 14.09], [0.0, 2.44, 14.03], [0.01, 0.54, 14.57], [1.43, 5.08, 15.92], [0.0, 0.06, 16.57], [1.42, 3.1, 16.3], [-9.84, 7.39, 17.11], [-1.41, 2.41, 6.57], [-2.81, 3.49, 7.09], [1.41, 6.69, 7.13], [-1.41, 4.72, 7.54], [-2.81, 3.09, 8.89], [-1.41, 4.24, 9.39], [-0.0, 7.31, 9.43], [-2.81, 5.38, 9.93], [-1.41, 3.73, 11.22], [-2.82, 4.87, 11.74], [-1.41, 1.79, 11.74], [-1.41, 6.02, 12.26], [-2.81, 4.37, 13.56], [-1.41, 5.53, 14.09], [-2.81, 2.44, 14.04], [-0.0, 6.68, 14.57], [-1.41, 5.03, 15.95], [0.01, 6.2, 16.5], [-1.44, 3.08, 16.45], [-1.42, 1.14, 17.01], [-8.39, 7.63, 29.24], [-8.49, 10.89, 29.24], [0.05, 1.69, 29.21], [-8.48, 4.51, 29.21], [-9.85, 6.19, 29.48], [-7.14, 9.27, 29.45], [-9.74, 9.26, 29.43], [-7.1, 6.1, 29.45], [1.49, 6.27, 29.46], [1.31, 6.16, 27.37], [-6.93, 6.22, 27.36], [-6.88, 9.32, 27.36], [1.27, 3.06, 27.35], [0.01, 4.65, 27.32], [-0.01, 1.45, 27.24], [-8.42, 4.77, 27.23], [-8.48, 10.75, 27.3], [-8.39, 7.79, 27.3], [-8.53, 7.68, 25.24], [-8.35, 10.87, 25.23], [0.16, 1.62, 25.23], [-8.59, 4.62, 25.21], [-9.85, 6.2, 25.22], [-7.08, 9.19, 25.26], [1.46, 3.21, 25.26], [-7.08, 6.12, 25.24], [1.46, 6.28, 25.25], [1.4, 6.07, 23.15], [-6.96, 6.26, 23.14], [-6.87, 9.32, 23.15], [1.28, 3.09, 23.19], [0.0, 4.67, 23.18], [-0.06, 1.51, 23.2], [-8.42, 4.79, 23.23], [-8.45, 10.72, 23.21], [-8.41, 7.83, 23.21], [-8.52, 7.61, 21.19], [-8.56, 10.86, 21.14], [0.14, 1.56, 21.18], [-8.49, 4.59, 21.22], [-9.88, 6.1, 21.12], [-7.12, 9.32, 21.11], [1.46, 3.11, 21.14], [-7.09, 6.12, 21.04], [1.42, 6.27, 21.07], [1.45, 6.12, 18.62], [-7.11, 6.26, 18.66], [-6.88, 9.3, 18.9], [1.39, 2.81, 18.62], [-0.04, 4.51, 18.93], [-0.11, 1.72, 19.22], [-8.33, 4.51, 19.16], [-8.59, 10.55, 19.15], [-8.32, 7.85, 19.24], [-2.76, 4.55, 29.24], [-2.85, 7.81, 29.24], [-5.58, 4.77, 29.21], [-2.85, 1.43, 29.21], [-4.22, 3.11, 29.48], [-1.51, 6.19, 29.45], [-4.11, 6.18, 29.43], [-1.47, 3.02, 29.45], [-4.14, 9.35, 29.46], [-4.32, 9.24, 27.37], [-1.3, 3.14, 27.36], [-1.25, 6.24, 27.36], [-4.36, 6.14, 27.35], [-5.62, 7.73, 27.32], [-5.64, 4.53, 27.24], [-2.79, 1.69, 27.23], [-2.85, 7.67, 27.3], [-2.76, 4.71, 27.3], [-2.9, 4.6, 25.24], [-2.72, 7.8, 25.23], [-5.47, 4.7, 25.23], [-2.96, 1.54, 25.21], [-4.21, 3.12, 25.22], [-1.45, 6.11, 25.26], [-4.17, 6.29, 25.26], [-1.45, 3.04, 25.24], [-4.17, 9.36, 25.25], [-4.3, 9.23, 23.16], [-1.37, 3.25, 23.17], [-1.29, 6.24, 23.19], [-4.38, 6.17, 23.15], [-5.63, 7.74, 23.15], [-5.65, 4.56, 23.24], [-2.73, 1.63, 23.2], [-2.85, 7.66, 23.21], [-2.81, 4.77, 23.24], [-2.72, 4.6, 21.19], [-2.72, 7.84, 21.19], [-5.56, 4.79, 21.23], [-2.95, 1.57, 21.17], [-4.19, 3.22, 21.17], [-1.44, 6.16, 21.09], [-4.12, 6.18, 21.07], [-1.41, 3.02, 21.12], [-4.13, 9.39, 21.1], [-4.0, 9.27, 18.86], [-1.52, 3.22, 18.87], [-1.34, 6.27, 18.65], [-4.25, 6.24, 18.69], [-5.56, 7.88, 19.13], [-5.69, 4.78, 19.17], [-2.74, 1.51, 19.22], [-2.84, 7.67, 19.23], [-2.72, 4.78, 19.19]], "largest_force_eV_per_A": 0.074}, "run_times": ["structure search with the learned potential PET-MAD and D3 (208 atoms): 430 s on 16 vCPUs (AMD EPYC).", "r²SCAN+rVV10 relaxation of a slab in our DFT code, 4 runs (100 to 208 atoms): 106 to 3,808 s each on 16 vCPUs (AMD EPYC, Intel Xeon).", "r²SCAN+rVV10 single point of a slab in our DFT code (208 atoms): 610 s on 60 vCPUs (Intel Xeon).", "r²SCAN+rVV10 single point of a slab in our DFT code, 2 runs (100 to 108 atoms): 66 to 169 s each on 16 vCPUs (AMD EPYC)."]}